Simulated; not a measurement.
{"formula": "K3LaSc2Te6", "space_group": "C2/m", "property": "electric field gradients and quadrupole couplings", "method": {"name": "r²SCAN+rVV10", "program": "dft", "known_error": "In our tests on 74 crystals, 83 quadrupole couplings of various elements lay typically 10% from the measured ones, and within 25% four times in five, though small ones can be far off."}, "notes": ["The gradients are for atoms at rest. Vzz is the tensor's principal value of largest size. A coupling is the size of eQVzz/h, for the isotope's tabulated quadrupole moment Q (Stone, IAEA, INDC(NDS)-0833, 2021). A site's number counts its element's sites in the structure's order.", "Spin–orbit coupling is left out, which can move the gradients at and beside Te. In our tests it moved some heavy elements' by next to nothing, and Bi's in Bi₂Se₃ by over half.", "The remaining notes are on the crystal's structure and ground state.", "The gap in r²SCAN+rVV10 is typically 20 to 30% too narrow, by our tests.", "With spin–orbit coupling a gap in r²SCAN+rVV10 is usually too narrow, so it needn't be nearer the real one than the gap without."], "values": {"sites": {"K1": {"Vzz_1e21_V_per_m2": -1.44, "asymmetry": 0.06, "isotope": "39K", "quadrupole_coupling_size_MHz": 2.1, "highest_NQR_line_MHz": 1.05}, "K2": {"Vzz_1e21_V_per_m2": -1.13, "asymmetry": 0.36, "isotope": "39K", "quadrupole_coupling_size_MHz": 1.65, "highest_NQR_line_MHz": 0.843}, "La": {"Vzz_1e21_V_per_m2": 2.44, "asymmetry": 0.12, "isotope": "139La", "quadrupole_coupling_size_MHz": 12.2, "highest_NQR_line_MHz": 2.6}, "Sc": {"Vzz_1e21_V_per_m2": -0.114, "asymmetry": 0.78, "Vzz_axis": "at 51° to its shortest bond (to Te)", "isotope": "45Sc", "quadrupole_coupling_size_MHz": 0.607, "highest_NQR_line_MHz": 0.122}, "Te1": {"Vzz_1e21_V_per_m2": -7.5, "asymmetry": 0.33}, "Te2": {"Vzz_1e21_V_per_m2": -7.32, "asymmetry": 0.3}}}, "structure": {"cell": {"a": 7.652, "b": 13.259, "c": 8.48, "beta": 107.64}, "sites": [["K", "2a", 0, 0, 0], ["K", "4g", 0, 0.3406, 0], ["La", "2d", 0, 0.5, 0.5], ["Sc", "4h", 0, 0.1677, 0.5], ["Te", "4i", 0.2123, 0, 0.7046], ["Te", "8j", 0.2475, 0.322, 0.7073]], "relaxed_in": "r²SCAN+rVV10", "starting_structure": "a calculated one from the Alexandria database"}, "ground_state": {"method": "r²SCAN+rVV10", "program": "dft", "energy_above_hull_meV_per_atom": 18, "magnetic_order": "none"}, "run_times": {"this_property": ["r²SCAN+rVV10 single point with electric field gradients (12 atoms, 100 k-points): 14 s on 16 vCPUs (Intel Xeon)."]}}